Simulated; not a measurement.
{"formula": "PbZrO3", "space_group": "Cm", "property": "surface energy and band edges", "of": {"face": "(1 1 1)", "terminations": ["O, with Pb at 0.48 Å beneath it as cut", "O, with PbZrO at 0.82 Å beneath it as cut"]}, "method": {"name": "r²SCAN on a slab", "program": "dft"}, "notes": ["The cut parts a slightly buckled plane of atoms, and a face that ends in the whole plane can have very different values.", "The slab's two sides differ, so its energy and stress are their means, and any pair of numbers is in the order of the terminations.", "The slab is bare and stoichiometric. A learned potential (PET-OMat) chose its cut.", "The values leave out spin–orbit coupling.", "The remaining notes are on the crystal's structure and ground state.", "The gap in r²SCAN is typically 20 to 30% too narrow, by our tests.", "With spin–orbit coupling a gap in r²SCAN is usually too narrow, so it needn't be nearer the real one than the gap without."], "caution": "Some of these results are doubtful; see the notes after them.", "values": {"mean_surface_energy_J_per_m2": null, "ionisation_energy_eV": null, "electron_affinity_eV": null}, "structure": {"cell": {"a": 8.392, "b": 8.266, "c": 4.203, "beta": 90.61}, "sites": [["Pb", "2a", 0, 0, 0], ["Pb", "2a", 0.4842, 0, 0.9489], ["Zr", "4b", 0.2134, 0.2504, 0.521], ["O", "2a", 0.1611, 0, 0.5524], ["O", "2a", 0.713, 0, 0.5792], ["O", "4b", 0.1873, 0.233, 0.0392], ["O", "4b", 0.4516, 0.2192, 0.5635]], "relaxed_in": "r²SCAN", "starting_structure": "a calculated one from the Alexandria database", "slab": {"atoms": 60, "thickness_A": 20.5, "surface_cell": {"a": 5.89, "b": 7.26, "gamma": 91.0}}}, "ground_state": {"method": "r²SCAN", "program": "dft", "energy_above_hull_meV_per_atom": 38, "magnetic_order": "none"}, "notes_on_the_results": {"notes": ["As cut, the slab has an electric field inside, from a polar cut or from charge that passes between its sides, and it wasn't relaxed. Another termination of this face needn't have one. Such a field tilts a slab's levels, and makes its energy depend on its thickness. So its figures are unreliable, and none is given as a value.", "The cut breaks 9.4 Pb–O (2.44 to 2.67 Å) and 9.4 Zr–O (2.04 to 2.22 Å) bonds per nm², besides 2.3 Pb–O (2.98 Å) contacts, for the two new faces together."], "on_the_method": {"known_error": "None applies, since it gives no value."}}, "run_times": {"this_property": ["The learned potential PET-OMat, first guess at the structure, which DFT may not use (10 atoms): 11 s on 4 vCPUs (AMD EPYC).", "The learned potential PET-OMat, screening and relaxations of candidate slabs, 5 runs (at most 128 atoms): from 95 s (1 face) to 9.0 min (12 faces) on 16 vCPUs, summing to 17 min.", "r²SCAN single point, 15 runs: from 23 s (60 atoms, 4 k-points, cell with vacuum) to 8.1 min (60 atoms, 80 k-points, cell with vacuum) on 16 vCPUs, summing to 28 min.", "r²SCAN single point, 5 runs: from 21 s (20 atoms, 54 k-points) to 41 s (10 atoms, 100 k-points) on 4 vCPUs (Intel Xeon), summing to 2.4 min.", "r²SCAN relaxation in a fixed cell, 2 runs (4 k-points, cell with vacuum): 43 s (100 atoms, 8 steps) and 51 s (60 atoms, 7 steps) on 16 vCPUs.", "r²SCAN single point with band energies (100 atoms, 9 k-points, bands at 20 k-points, cell with vacuum): 2.5 min on 16 vCPUs (Intel Xeon).", "r²SCAN single point with band energies, 2 runs (10 atoms, bands at 1 k-point): 9 s (45 k-points) and 10 s (54 k-points) on 4 vCPUs (Intel Xeon).", "HSE06 single point with band energies (10 atoms, 45 k-points, bands at 5 k-points): 16 s on 16 vCPUs (Intel Xeon).", "HSE06 single point (60 atoms, 4 k-points, cell with vacuum): 1.8 min on 16 vCPUs (Intel Xeon).", "Together these used 14 vCPU-hours.", "These runs were for 6 cuts of its faces together."]}}